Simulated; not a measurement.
{"formula": "Ba2ZnWO6", "space_group": "Fm-3m", "property": "the electronic and static permittivities, Born charges and optical vibrations at Γ", "method": {"name": "the dielectric response, starting from the crystal as relaxed in revPBE+D3", "program": "our DFT code", "run_in": "revPBE+D3", "as_run": ["Our DFT code calculated the response to a field and the vibrations at Γ by perturbation theory in revPBE+D3, for the relaxed crystal."], "by_quantity": ["birefringence: revPBE+D3, of the electrons alone, at long wavelengths; in size", "refractive index: revPBE+D3, of the electrons alone, at long wavelengths"], "in_general": "Perturbation theory gives the electronic permittivity and, except in most magnets, the Born charges. Where it can't take the ground state's functional, another stands in. Harmonic vibrations give the ions' part. Against measurements, r²SCAN's electronic permittivity was typically 5% off (HSE06's 2%), at worst 31% high or 66% low, and the top frequency 3%. Across 120 crystals, r²SCAN's static permittivity was typically 4% off below 20, and 21% above. Our DFT code gives the electrons' response and force constants. A repeat uses VASP. Our own scripts take slopes where runs give only forces or Berry phases, impose symmetry and sum rules, find the modes, and apply Gonze and Lee's formulas."}, "notes": ["Our DFT code calculated the response to a field and the vibrations at Γ by perturbation theory in revPBE+D3, for the relaxed crystal."], "structure": {"cell": {"a": 8.151}, "sites": [["Ba", "8c", 0.25, 0.25, 0.25], ["Zn", "4a", 0, 0, 0], ["W", "4b", 0.5, 0.5, 0.5], ["O", "24e", 0.2623, 0, 0]], "relaxed_in": "revPBE+D3", "starting_structure": "a calculated one from the Materials Project"}, "values": {"electronic_permittivity": 4.89, "static_permittivity": 34.2, "refractive_index": 2.212, "birefringence": 0, "lowest_optical_vibration_at_Γ_in_cm⁻¹": 99, "highest_vibration_at_Γ_without_the_longitudinal_shift_in_cm⁻¹": 796, "highest_vibration_at_Γ_with_the_longitudinal_shift_in_cm⁻¹": 796}, "notes_on_the_results": {"notes": ["Electronic permittivity ε∞, with the ions held: 4.89. Well below the gap and above the vibrations, the mean gives a refractive index of 2.212.", "Born charges in e, as means over directions: Ba +2.86, Zn +3.24, W +6.99, O −2.66 (principal values −4.17, −1.90 and −1.90).", "Static permittivity, with the ions free and the cell held: 34.2. Of the 29.3 that the ions add to the mean, 15.1 comes from the vibration at 151 cm⁻¹ (kinetic energy 78% Zn and 20% O), 7.65 from that at 122 cm⁻¹ (55% Ba, 24% W and 16% O) and 5.28 from that at 289 cm⁻¹ (51% O and 42% W). The polar vibrations' mean frequency, weighted by what each adds and taken over inverse squares, is 153 cm⁻¹.", "Optical vibrations at Γ, without the longitudinal shift, in cm⁻¹: 99 (×3), 113 (×3), 122* (×3), 151* (×3), 242 (×3), 289* (×3), 413 (×3), 528 (×2), 566* (×3), 796. Those marked * are infrared-active. The lowest one's kinetic energy is 100% O, and the highest one's 100% O. With the field that a long polar wave brings, the polar vibrations reach 688 cm⁻¹ at most, so the highest frequency is still the 796 of one that isn't polar."]}, "run_times": {"this_calculation": ["Our DFT code, revPBE+D3 DFPT Γ-point phonons, permittivity and Born charges with their ground state (10 atoms, 4×4×4 k-mesh, 4×4×4 k-mesh for the field's response in a reduced basis): 74 s on 4 vCPUs (AMD EPYC)."]}}